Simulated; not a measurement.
{"formula": "YTiSb", "space_group": "I4/mmm", "property": "Mössbauer parameters", "of": {"nucleus": "121Sb"}, "method": {"name": "r²SCAN", "program": "dft", "known_error": "In our tests its isomer shifts missed 16 measured ones by 0.5 mm/s on average, and its quadrupole couplings missed 83 measured ones of various elements, three of them Sb's, by 10% in the median."}, "notes": ["The parameters are for atoms at rest. Velocities are for the γ ray of 37.13 keV. The coupling is eQVzz, for the ground level's tabulated quadrupole moment Q of −543 mb (Stone, IAEA, INDC(NDS)-0833, 2021).", "The hyperfine field rests on the calculated magnetic order, leaves out its orbital and dipolar parts, and isn't given as a value. At Sb in Pd₂MnSb it was 15% too large (Phys. Rev. C 13, OSTI 7362589).", "The isomer shift is against InSb, from the density at the nucleus by a straight line that is fitted to the measured shifts of 16 sites. In our tests that line put InSb itself at +0.47 mm/s, and not at zero. How well it ranks similar crystals hasn't been tested.", "Spin–orbit coupling is left out, which can move the gradients at and beside Sb. In our tests it moved some heavy elements' by next to nothing, and Bi's in Bi₂Se₃ by over half.", "The gradients are those of the magnetic state, whose order, uneven filling of the orbitals or slight distortion can give a site a gradient or an asymmetry that the structure's symmetry forbids.", "The remaining notes are on the crystal's structure and ground state.", "r²SCAN can give a metal moments that are too large, or that the real one lacks, and can choose the wrong order."], "values": {"sites": {"Sb": {"isomer_shift_mm_per_s": 2.14, "quadrupole_coupling_mm_per_s": -1.19, "Vzz_1e21_V_per_m2": 2.71, "asymmetry": 0.42, "Vzz_axis": "along c (towards a neighbouring Y)", "contact_hyperfine_field_T": null}}}, "structure": {"cell": {"a": 4.255, "c": 15.815}, "sites": [["Y", "4e", 0, 0, 0.1713], ["Ti", "4c", 0, 0.5, 0], ["Sb", "4e", 0, 0, 0.3721]], "relaxed_in": "r²SCAN", "starting_structure": "a calculated one from the Alexandria database"}, "ground_state": {"method": "r²SCAN", "program": "dft", "energy_above_hull_meV_per_atom": 54, "magnetic_order": "antiferromagnetic"}, "notes_on_the_results": {"notes": ["At Sb the calculation gives a contact hyperfine field of zero.", "By Löwdin's projections, Sb's valence shell holds 1.49 s and 3.96 p electrons, of which the p orbital along the axis of Vzz holds 1.33 electrons, and the two across it 1.32 each on average. These counts move charge from anions to cations, so they compare only between sites with like neighbours, and to about 0.03 electron. In our tests an imbalance of under 0.2 electron followed the gradient poorly. In a few test crystals an s electron was worth about −19 mm/s of shift, and a p electron +1."]}, "run_times": {"this_property": ["r²SCAN single point with electric field gradients, 2 runs (12 atoms, spin-polarised): 25 s (320 k-points) and 70 s (672 k-points) on 16 vCPUs (AMD EPYC).", "r²SCAN single point (12 atoms, 320 k-points, spin-polarised): 40 s on 16 vCPUs (AMD EPYC).", "Together these used 36 vCPU-minutes."]}}